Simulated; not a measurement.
{"material": "amorphous SiO₂/largely crystalline HfO₂ with an oxide layer of 50% Ce and 50% Sr", "family": "dipole layers between amorphous silica and largely crystalline hafnia", "design": {"dopant": "Sr", "codopant": "Ce", "share": 50}, "added_cations_1e14_per_cm2": {"Ce": 3.63, "Sr": 3.63}, "method": "Learned potentials made this structure. NEP89 quenched the two films, and PET-MAD relaxed them, and then, with every mass set to 25 u, melted the middle of the stack at 5000 K, held it at 3200 K for 4.5 ps, cooled it to 1400 K in 9 ps and then to 100 K, and relaxed it. r²SCAN at 500 eV (PAW, Γ point, dipole correction) then relaxed it for up to 12 steps, towards 0.12 eV/Å. Atoms tagged 0 stayed where the potentials put them, and those tagged 2 moved as one body. The undoped stacks' and crystalline oxides' values were calculated beforehand in the DFT code, with the same PAW files. A threshold shift is the vacuum step of a blank, which is the same stack with a layer of HfO₂, less this stack's.", "check_against_measurements": "This method missed its check: for six elements, differences between mean shifts were 0.32 V off, where 0.25 was allowed and predicting no change gives 0.44. That supports a large change's direction, and not its size. The other quantities are unchecked. No measured shift was compared for Ce. Measured with Sr alone, in other stacks: the most negative of five caps of unknown dose (Kirsch et al., Applied Physics Letters, 2008), whose shifts were 0.25 to 0.6 V in size (Sivasubramani et al., VLSI Symposium 2007).", "limits": "There is no silicon channel, gate metal or fixed charge, and the layer was put at the interface by hand. The potentials have no explicit long-range electrostatics. PET-MAD's energies favour large dipoles more than r²SCAN's do, so it probably exaggerates differences between layers. The slab's free faces can set its gap. The melt's height is fixed by an assumed volume for each oxide, which the added thickness mostly repeats.", "note": "This is one small glass. Its step scatters from glass to glass by 0.6 to 1.2 V, depending on the layer, so only the mean of many is a prediction. A state's shares are as the DFT code divides it among the atoms, and another division would give other shares.", "zero_of_the_shifts": "The blank only adds HfO₂ to HfO₂, which should shift nothing, yet its vacuum step lies 0.26 ± 0.05 V from that of the stack with no layer, for an unknown cause. So the zero of these shifts is unsure by about that much, and those from the blank were mostly more negative than the measured ones.", "threshold_shift_of_all_cells_V": {"mean": -0.709, "standard_error": 0.071, "cells": 123, "mean_from_the_stack_with_no_layer": -0.44}, "r2SCAN": {"vacuum_step_hafnia_less_silica_eV": 0.571, "slab_gap_eV": 1.684, "highest_filled_state_shares": {"Si": 0.0, "O": 0.94, "Hf": 0.04, "Sr": 0.0, "Ce": 0.01}, "lowest_empty_state_shares": {"Si": 0.0, "O": 0.04, "Hf": 0.0, "Sr": 0.0, "Ce": 0.96}, "threshold_shift_V": -0.967, "largest_force_left_eV_per_angstrom": 0.107, "dopants": {"Ce": {"effective_coordination_number": 5.05, "oxygen_bond_angstrom": 2.219, "share_of_its_oxygens_on_Si": 0.47, "share_of_its_oxygens_on_Hf": 0.58}, "Sr": {"effective_coordination_number": 5.49, "oxygen_bond_angstrom": 2.524, "share_of_its_oxygens_on_Si": 0.87, "share_of_its_oxygens_on_Hf": 0.26}}, "Si_O_Si_bridges": 38, "oxygens_on_one_Si": 20, "O_O_bonds": 0}, "structure_from_the_learned_potentials": {"cell_angstrom": [10.5, 10.5, 30.0], "elements": "Si O O Si Si Si Si O O Si Si O Si O O O O O O Si O O Si O O O O Si O Si O Si O O O O O O Si O O O Si O Si O Si Si O Si O Si Si O O Si O O O O O O O Si O Si O O O O O O O O O O Hf O O O O O O Hf Hf O Hf Hf Hf Hf O Hf O O Hf Hf Hf O O O O O O Hf Hf O O O O O O O Hf O O Hf O O O O O Hf O Hf O O O O O O O Hf O Hf O Hf Hf O O O Hf O Hf Hf Sr O O Sr O O Sr O O Ce Ce Ce O Sr O Ce O O O O", "tags": "11100111110010101000110110011010100010101011100001110010100110110111010111121121121111111211121121112122112111212211122121112212122112112111221111111111111111111111", "positions_angstrom": [[0.03, 3.995, 12.898], [10.401, 7.018, 17.393], [5.295, 9.834, 12.018], [3.596, 3.694, 6.47], [5.059, 10.08, 8.29], [4.145, 3.272, 12.393], [6.887, 9.734, 12.386], [3.04, 2.315, 12.998], [9.378, 4.995, 13.361], [4.084, 9.266, 11.072], [6.963, 6.134, 8.057], [6.933, 4.547, 8.348], [9.496, 9.664, 10.962], [4.485, 0.013, 5.08], [5.625, 3.038, 13.036], [4.47, 0.942, 7.594], [9.746, 2.509, 19.788], [0.477, 1.61, 7.737], [4.698, 9.013, 7.142], [1.615, 8.083, 6.929], [2.722, 9.752, 11.77], [10.349, 5.826, 9.227], [4.222, 6.594, 6.423], [8.266, 3.923, 10.484], [5.908, 2.766, 9.718], [10.227, 4.294, 7.079], [6.672, 10.283, 8.456], [2.456, 5.663, 12.51], [1.924, 2.083, 15.707], [5.058, 1.201, 6.076], [7.948, 2.536, 14.556], [3.952, 9.093, 5.678], [9.986, 10.429, 9.574], [4.401, 7.62, 5.142], [2.312, 8.982, 5.72], [0.42, 6.954, 6.856], [10.108, 0.675, 15.66], [8.428, 6.353, 7.355], [4.641, 3.742, 9.525], [5.656, 6.439, 7.165], [6.761, 6.978, 9.442], [4.059, 3.789, 8.017], [0.607, 1.606, 16.494], [3.73, 3.131, 10.762], [7.399, 3.332, 9.338], [4.502, 2.638, 5.626], [7.608, 0.792, 7.557], [0.862, 3.185, 7.554], [8.03, 2.126, 8.429], [5.543, 6.578, 10.541], [10.114, 0.175, 12.097], [0.876, 4.858, 10.078], [9.959, 5.845, 7.595], [2.048, 3.235, 6.454], [7.871, 9.394, 11.114], [10.395, 0.1, 7.991], [4.792, 5.302, 9.913], [1.39, 3.783, 8.981], [3.802, 5.15, 5.822], [4.218, 9.988, 9.634], [1.415, 4.76, 13.408], [8.996, 0.065, 7.128], [2.713, 7.116, 13.079], [7.942, 8.728, 14.854], [0.916, 9.347, 7.73], [6.42, 3.046, 14.533], [1.959, 5.715, 10.923], [0.437, 7.364, 14.836], [6.688, 1.162, 6.241], [0.242, 3.925, 11.246], [2.917, 7.122, 7.338], [6.343, 4.566, 15.15], [7.357, 0.605, 13.0], [1.273, 3.859, 20.474], [10.1, 2.588, 17.312], [6.735, 0.294, 24.921], [9.218, 7.405, 18.959], [8.751, 10.352, 20.386], [8.665, 6.07, 23.28], [6.25, 2.044, 20.202], [1.741, 9.712, 14.652], [9.929, 4.03, 22.539], [10.479, 2.457, 13.312], [6.65, 5.465, 17.116], [9.484, 0.768, 18.681], [4.244, 7.347, 19.037], [4.978, 3.36, 19.139], [5.745, 6.524, 20.103], [0.206, 2.401, 21.584], [5.263, 5.87, 23.79], [9.115, 7.607, 21.091], [5.556, 2.374, 22.072], [2.701, 7.658, 16.536], [3.576, 9.462, 23.748], [6.744, 10.398, 20.065], [10.347, 5.957, 21.88], [7.602, 7.648, 22.574], [1.328, 0.873, 20.635], [6.862, 8.575, 13.561], [1.046, 0.662, 17.794], [6.647, 4.872, 24.764], [4.192, 4.943, 20.221], [0.367, 7.571, 23.044], [5.495, 9.913, 23.73], [2.771, 1.053, 19.105], [6.546, 8.424, 20.874], [7.409, 2.737, 22.831], [6.289, 6.057, 22.003], [7.292, 7.022, 18.62], [3.783, 7.543, 21.604], [1.987, 2.533, 22.665], [2.896, 9.611, 18.335], [2.739, 0.605, 22.493], [6.061, 7.941, 23.9], [1.041, 8.29, 20.466], [9.122, 1.02, 13.908], [3.804, 2.418, 20.696], [6.381, 0.326, 22.113], [4.621, 4.157, 22.767], [6.45, 4.789, 19.096], [3.509, 6.602, 24.292], [2.913, 4.17, 21.624], [4.518, 1.61, 18.072], [6.078, 0.536, 16.853], [8.544, 9.328, 23.192], [9.888, 0.862, 22.635], [1.132, 4.748, 16.862], [8.9, 2.457, 24.87], [9.721, 9.27, 18.246], [1.836, 5.696, 22.258], [4.456, 1.348, 23.317], [0.332, 3.999, 18.688], [4.704, 9.864, 15.981], [8.177, 0.986, 23.751], [8.59, 4.954, 17.092], [10.207, 9.336, 21.882], [8.302, 4.113, 23.965], [10.049, 5.636, 19.75], [5.734, 9.674, 18.438], [7.593, 0.94, 18.227], [2.459, 7.729, 23.048], [1.454, 9.66, 22.796], [4.424, 8.38, 17.258], [2.948, 8.532, 20.084], [3.8, 0.418, 14.119], [3.872, 4.871, 12.708], [3.644, 10.308, 20.789], [1.518, 1.546, 11.258], [5.504, 6.951, 16.422], [5.523, 2.009, 15.455], [5.325, 6.602, 14.011], [4.394, 7.714, 10.732], [6.311, 6.331, 11.89], [0.958, 8.625, 13.139], [9.814, 5.749, 15.611], [1.008, 8.787, 16.655], [7.42, 9.905, 15.826], [8.577, 6.139, 11.331], [2.306, 3.007, 18.36], [2.959, 3.828, 16.382], [8.078, 7.224, 15.429], [10.174, 8.218, 11.223], [9.252, 9.326, 14.099], [4.785, 4.319, 17.314]]}, "structure_after_r2SCAN": {"cell_angstrom": [10.5, 10.5, 30.0], "elements": "Si O O Si Si Si Si O O Si Si O Si O O O O O O Si O O Si O O O O Si O Si O Si O O O O O O Si O O O Si O Si O Si Si O Si O Si Si O O Si O O O O O O O Si O Si O O O O O O O O O O Hf O O O O O O Hf Hf O Hf Hf Hf Hf O Hf O O Hf Hf Hf O O O O O O Hf Hf O O O O O O O Hf O O Hf O O O O O Hf O Hf O O O O O O O Hf O Hf O Hf Hf O O O Hf O Hf Hf Sr O O Sr O O Sr O O Ce Ce Ce O Sr O Ce O O O O", "tags": "11100111110010101000110110011010100010101011100001110010100110110111010111121121121111111211121121112122112111212211122121112212122112112111221111111111111111111111", "positions_angstrom": [[0.023, 4.041, 12.884], [10.149, 7.035, 17.403], [5.3, 9.959, 11.898], [3.596, 3.694, 6.47], [5.059, 10.08, 8.29], [4.138, 3.266, 12.42], [6.87, 9.819, 12.313], [3.03, 2.298, 13.007], [9.367, 5.025, 13.363], [4.071, 9.287, 11.058], [6.963, 6.134, 8.057], [6.933, 4.547, 8.348], [9.517, 9.655, 10.966], [4.485, 0.013, 5.08], [5.6, 3.021, 13.091], [4.47, 0.942, 7.594], [9.448, 2.473, 19.871], [0.477, 1.61, 7.737], [4.698, 9.013, 7.142], [1.615, 8.083, 6.929], [2.719, 9.744, 11.794], [10.365, 5.845, 9.216], [4.222, 6.594, 6.423], [8.26, 3.915, 10.486], [5.9, 2.771, 9.712], [10.227, 4.294, 7.079], [6.672, 10.283, 8.456], [2.478, 5.678, 12.505], [1.746, 2.256, 15.768], [5.058, 1.201, 6.076], [7.95, 2.572, 14.539], [3.952, 9.093, 5.678], [9.997, 10.415, 9.57], [4.401, 7.62, 5.142], [2.312, 8.982, 5.72], [0.42, 6.954, 6.856], [10.065, 0.689, 15.599], [8.428, 6.353, 7.355], [4.633, 3.753, 9.534], [5.656, 6.439, 7.165], [6.76, 6.978, 9.442], [4.059, 3.789, 8.017], [0.473, 1.623, 16.52], [3.732, 3.144, 10.78], [7.393, 3.328, 9.338], [4.502, 2.638, 5.626], [7.608, 0.792, 7.557], [0.862, 3.185, 7.554], [8.03, 2.126, 8.429], [5.553, 6.58, 10.556], [10.141, 0.166, 12.09], [0.897, 4.883, 10.066], [9.959, 5.845, 7.595], [2.048, 3.235, 6.454], [7.89, 9.407, 11.089], [10.395, 0.1, 7.991], [4.792, 5.316, 9.912], [1.39, 3.783, 8.981], [3.802, 5.15, 5.822], [4.15, 9.949, 9.584], [1.413, 4.785, 13.383], [8.996, 0.065, 7.128], [2.698, 7.126, 13.098], [7.846, 8.783, 14.795], [0.916, 9.347, 7.73], [6.396, 2.996, 14.584], [1.997, 5.723, 10.91], [0.31, 7.367, 14.862], [6.688, 1.162, 6.241], [0.217, 3.996, 11.233], [2.917, 7.122, 7.338], [6.283, 4.497, 15.234], [7.376, 0.69, 12.899], [1.018, 3.785, 20.527], [9.911, 2.501, 17.386], [6.492, 0.194, 24.981], [9.056, 7.412, 19.056], [8.56, 10.216, 20.436], [8.422, 5.971, 23.34], [6.022, 1.94, 20.272], [1.717, 9.694, 14.697], [9.686, 3.93, 22.599], [10.471, 2.494, 13.262], [6.477, 5.332, 17.246], [9.332, 0.715, 18.76], [4.043, 7.277, 19.103], [4.755, 3.244, 19.204], [5.527, 6.429, 20.174], [-0.042, 2.31, 21.652], [5.02, 5.771, 23.85], [8.874, 7.515, 21.177], [5.316, 2.281, 22.143], [2.529, 7.516, 16.642], [3.332, 9.362, 23.808], [6.548, 10.303, 20.133], [10.099, 5.859, 21.961], [7.359, 7.549, 22.634], [1.048, 0.821, 20.611], [6.755, 8.691, 13.511], [0.933, 0.637, 17.773], [6.404, 4.772, 24.824], [3.954, 4.844, 20.26], [0.124, 7.472, 23.104], [5.252, 9.813, 23.79], [2.573, 0.968, 19.137], [6.308, 8.333, 20.937], [7.166, 2.637, 22.891], [6.04, 5.963, 22.056], [7.144, 6.915, 18.724], [3.504, 7.461, 21.641], [1.744, 2.434, 22.725], [2.692, 9.511, 18.365], [2.496, 0.505, 22.553], [5.818, 7.841, 23.96], [0.743, 8.211, 20.42], [9.109, 1.07, 13.859], [3.562, 2.313, 20.751], [6.138, 0.226, 22.173], [4.378, 4.058, 22.827], [6.235, 4.671, 19.19], [3.266, 6.502, 24.352], [2.672, 4.076, 21.675], [4.33, 1.476, 18.148], [5.946, 0.435, 16.916], [8.301, 9.228, 23.252], [9.645, 0.762, 22.696], [0.816, 4.782, 17.009], [8.657, 2.358, 24.93], [9.591, 9.262, 18.257], [1.593, 5.597, 22.318], [4.212, 1.248, 23.377], [0.021, 3.95, 18.793], [4.589, 9.748, 16.022], [7.934, 0.886, 23.811], [8.428, 4.89, 17.164], [9.954, 9.241, 21.967], [8.058, 4.013, 24.025], [9.824, 5.608, 19.8], [5.579, 9.561, 18.49], [7.439, 0.84, 18.301], [2.216, 7.629, 23.108], [1.211, 9.561, 22.856], [4.267, 8.273, 17.316], [2.679, 8.43, 20.112], [3.803, 0.384, 14.13], [3.882, 4.872, 12.726], [3.353, 10.203, 20.826], [1.503, 1.568, 11.283], [5.356, 6.823, 16.518], [5.559, 1.894, 15.477], [5.446, 6.551, 14.068], [4.421, 7.728, 10.773], [6.333, 6.308, 11.894], [0.93, 8.615, 13.19], [9.597, 5.772, 15.641], [0.866, 8.759, 16.704], [7.329, 9.894, 15.839], [8.588, 6.135, 11.318], [2.158, 3.022, 18.4], [2.683, 4.033, 16.54], [7.91, 7.241, 15.286], [10.19, 8.209, 11.238], [9.178, 9.357, 14.067], [4.646, 4.157, 17.343]]}, "run_times": ["melt and quench of 2 cells with the learned potential PET-MAD, 64 runs (164 atoms): 2,319 to 6,924 s each on 4 vCPUs (AMD EPYC, Intel Xeon).", "r²SCAN relaxation, 128 runs (164 atoms): 512 to 8,379 s each on 16 vCPUs (AMD EPYC, Intel Xeon).", "HSE06 single point, 4 runs (164 atoms): 915 to 1,430 s each on 16 vCPUs (Intel Xeon)."]}